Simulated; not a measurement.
{"property": "segregation of a dopant, solute or vacancy to a planar fault", "host": "Os", "host_structure": "hcp", "fault": "I2 stacking fault on (0 0 0 1)", "guest": "Re on a site of Os", "series": ["Guests on sites of Os at the I2 stacking fault on (0 0 0 1) in hcp Os"], "definition": "A segregation energy is that of the cell with the guest at a site, less that with it at the reference, 11.9 Å from the fault's middle. A negative one means that the fault binds the guest.", "method": "r²SCAN, with plane waves and PAW, in a fixed periodic cell of 144 sites, in which the faults lie 26 Å apart and the guest 9.5 Å from its images. The learned potential PET-MAD, which knows no charge, relaxed 15 starts, with the guest or its neighbours pushed off each site. r²SCAN relaxed every atom, from each ideal site, keeping each start's symmetry. The plane waves faded out smoothly about a cutoff of 540 eV, with Gaussian smearing of 0.2 eV, and energies are taken to zero width. It was relaxed on 4×4×1 k-points, and its energy is on 7×7×2. The DFT code's search for lower electronic states ran on each final structure, on the coarser mesh, and included magnetic ones. PBEsol and RPBE repeated the main sites as single points on r²SCAN's structures, at 330 and 330 eV. The structures were scaled by 0.997 for PBEsol and 1.010 for RPBE, which brings the pure host to that functional's own volume. There is no spin–orbit coupling, and no vibration or temperature. Neighbours are listed out to 3.26 Å, or to 1.22 times the nearest one's distance if that is more.", "known_errors": "No segregation energy has been checked directly. The changes that they imply in an intrinsic fault's energy missed their check against four measured alloys of Cu and Ag, with 5 to 10% of solute: all fell, as measured, but the median error was 75% (8 mJ/m²), and the three of Cu fell too far. Wider or longer cells, or denser k-meshes, moved the energies of ten substitutional solutes in nonmagnetic elemental metals by 0.005 eV (5%) on average, and at most by 0.02. Larger cells weren't tried in compounds. A search with three times the starts and no symmetry changed one of 13 cases drawn at random, none of them an interstitial, by over 0.01 eV. That was Ni in TiN, by 0.06, which can leave its site in several directions. A metal's expansion is an estimate, corrected by the finer mesh's stress and a guessed stiffness, and can differ by 0.05 Å from its relaxed structure's.", "segregation_energy_on_the_site_nearest_the_fault's_middle_eV": {"r2SCAN": 0.053, "PBEsol": 0.044, "RPBE": 0.045}, "agreement": "The methods agree on the sign. They span 0.009, or 19% of their mean size.", "lowest_site_near_the_fault": {"height_ang": -5.43, "segregation_energy_eV": {"r2SCAN": -0.011, "PBEsol": -0.011, "RPBE": -0.011}}, "sites": [{"height_ang": -1.13, "segregation_energy_eV": {"r2SCAN": 0.053, "PBEsol": 0.044, "RPBE": 0.045}, "r2SCAN": {"without_the_guest": {"stacking": "cubic", "neighbours_ang": "3 Os at 2.678, 6 Os at 2.738, 3 Os at 2.753", "bader_charge_e": -0.02}, "neighbours_ang": "1 Os at 2.675, 2 Os at 2.680, 6 Os at 2.739, 2 Os at 2.752, 1 Os at 2.760", "move_off_the_site_ang": 0.0, "bader_charge_e": 0.47, "segregation_on_the_coarser_mesh_eV": 0.068}}, {"height_ang": -3.29, "segregation_energy_eV": {"r2SCAN": 0.0, "PBEsol": 0.001, "RPBE": -0.002}, "r2SCAN": {"without_the_guest": {"stacking": "hexagonal", "neighbours_ang": "3 Os at 2.661, 3 Os at 2.678, 6 Os at 2.738", "bader_charge_e": 0.02}, "neighbours_ang": "3 Os at 2.661, 3 Os at 2.678, 6 Os at 2.740", "move_off_the_site_ang": 0.0, "bader_charge_e": 0.52, "segregation_on_the_coarser_mesh_eV": -0.006}}, {"height_ang": -5.43, "segregation_energy_eV": {"r2SCAN": -0.011, "PBEsol": -0.011, "RPBE": -0.011}, "r2SCAN": {"without_the_guest": {"stacking": "hexagonal", "neighbours_ang": "3 Os at 2.661, 3 Os at 2.684, 6 Os at 2.738", "bader_charge_e": 0.0}, "neighbours_ang": "3 Os at 2.660, 3 Os at 2.687, 6 Os at 2.739", "move_off_the_site_ang": 0.0, "bader_charge_e": 0.5, "segregation_on_the_coarser_mesh_eV": -0.013}}, {"height_ang": -9.76, "segregation_energy_eV": {"r2SCAN": 0.01}, "r2SCAN": {"without_the_guest": {"stacking": "hexagonal", "neighbours_ang": "6 Os at 2.675, 6 Os at 2.738", "bader_charge_e": 0.0}, "neighbours_ang": "6 Os at 2.675, 6 Os at 2.740", "move_off_the_site_ang": 0.0, "bader_charge_e": 0.5, "segregation_on_the_coarser_mesh_eV": 0.009}}, {"height_ang": -11.91, "role": "the reference", "stands_at_eV": 0.0, "r2SCAN": {"without_the_guest": {"stacking": "hexagonal", "neighbours_ang": "3 Os at 2.673, 3 Os at 2.678, 6 Os at 2.738", "bader_charge_e": 0.0}, "neighbours_ang": "3 Os at 2.673, 3 Os at 2.679, 6 Os at 2.739", "move_off_the_site_ang": 0.0, "bader_charge_e": 0.5}}], "change_in_the_fault's_energy_for_each_percent_of_those_sites_mJ_per_m2": {"about": "It's an estimate for dilute guests spread at random, with no segregation. One part sums the energies on the 6 atomic planes of Os nearest the fault, and is uncertain by about 1.5, from the reference alone. The other is from the fault's own stress, as each per cent changes the lattice by +0.013%, taken as alike along all axes.", "r2SCAN": 2.7, "its_parts": {"from_the_sites": 2.1, "from_the_lattice": 0.7}}, "relaxation_volume_at_the_reference_from_the_cell's_pressure_r2SCAN_ang3": 0.6, "clean_fault_r2SCAN": {"energy_mJ_per_m2": 810, "expansion_along_the_normal_ang": 0.08, "volume_for_each_site_ang3": 14.06}, "perfect_crystal_r2SCAN": {"space_group": "P6_3/mmc (194)", "unstrained_cell_to_which_the_indices_refer": {"a_ang": 2.738, "b_ang": 2.738, "c_ang": 4.318, "alpha": 90.0, "beta": 90.0, "gamma": 120.0}, "bulk_modulus_at_fixed_shape_and_sites_GPa": 427}, "structures_r2SCAN": {"about": "The atoms are those nearest the guest, in Å from it, with z along the fault's normal.", "cell_ang": [[8.214, -4.743, 0.0], [0.0, 9.485, 0.0], [-1.369, -0.79, 25.987]], "at_a_height_of_-1.13_ang": ["Re 0.000 0.000 0.000", "Os -1.364 -0.787 -2.162", "Os 0.005 1.584 -2.161", "Os 1.375 -0.787 -2.161", "Os -1.369 -2.372 0.000", "Os -2.738 0.001 0.000", "Os 1.370 2.372 0.000", "Os 2.739 0.000 0.000", "Os 1.370 -2.372 0.000", "Os -1.370 2.372 0.000", "Os 0.009 -1.579 2.254", "Os -1.363 0.798 2.254", "Os 1.379 0.796 2.254", "Os 0.005 -3.159 -2.162", "Os -2.733 1.584 -2.162", "Os 2.743 1.584 -2.162", "Os -2.731 -1.577 2.256", "Os 2.747 -1.576 2.256", "Os 0.008 3.167 2.256", "Os 0.004 0.003 -4.300", "Os -1.366 -0.788 4.417", "Os 0.003 1.583 4.418", "Os 1.372 -0.789 4.418", "Os -1.364 3.955 -2.163", "Os 2.743 -3.158 -2.163", "Os 4.112 -0.787 -2.163", "Os 1.374 3.955 -2.163", "Os -4.106 -2.370 -0.001", "Os 0.001 4.741 -0.001", "Os 4.106 -2.370 -0.001"], "at_the_reference": ["Re 0.000 0.000 0.000", "Os 1.370 0.791 2.154", "Os -0.001 -1.584 2.154", "Os -1.372 0.791 2.154", "Os 1.371 0.791 -2.161", "Os 0.000 -1.583 -2.161", "Os -1.371 0.792 -2.161", "Os 1.366 2.374 -0.001", "Os 2.739 -0.004 -0.001", "Os -1.373 -2.370 -0.001", "Os -2.739 -0.004 -0.001", "Os 1.373 -2.371 -0.001", "Os -1.366 2.375 -0.001", "Os 2.737 -1.581 2.155", "Os -0.001 3.161 2.155", "Os -2.739 -1.581 2.155", "Os -2.737 -1.580 -2.162", "Os 2.738 -1.581 -2.162", "Os 0.000 3.161 -2.162", "Os -0.001 0.000 4.310", "Os 0.001 0.000 -4.313", "Os 1.367 -3.952 2.155", "Os -2.739 3.160 2.155", "Os -1.369 -3.952 2.155", "Os -4.107 0.791 2.155", "Os 2.738 3.160 -2.162", "Os 4.106 0.791 -2.162", "Os 1.368 -3.951 -2.162", "Os -2.738 3.161 -2.162", "Os -4.107 -2.371 -0.001"]}, "run_times": ["r²SCAN relaxation of the perfect crystal, in the DFT code (2 atoms): 24 s on 8 vCPUs (AMD EPYC).", "r²SCAN relaxation of a fault, with single points of it and of the perfect crystal, in the DFT code (12 atoms): 602 s on 16 vCPUs (AMD EPYC 9755).", "a search of a guest's sites and forms on the learned potential PET-MAD (144 atoms): 52 s on 16 vCPUs (AMD EPYC).", "r²SCAN runs of the wide cell without a guest, in the DFT code, 2 runs (144 atoms): 213 to 1,464 s each on 16 vCPUs (AMD EPYC 9755, Intel Xeon).", "r²SCAN relaxation and single point of a guest at one site, in the DFT code, 5 runs (144 atoms): 2,983 to 10,375 s each on 16 vCPUs (AMD EPYC, Intel Xeon).", "PBEsol search for the perfect crystal's volume, in the DFT code (2 atoms): 12 s on 8 vCPUs (AMD EPYC).", "PBEsol single points on r²SCAN's structures, in the DFT code, 4 runs (144 atoms): 1,007 to 2,536 s each on 16 vCPUs (Intel Xeon, Intel Xeon 6975P-C).", "RPBE search for the perfect crystal's volume, in the DFT code (2 atoms): 15 s on 8 vCPUs (AMD EPYC).", "RPBE single points on r²SCAN's structures, in the DFT code, 4 runs (144 atoms): 1,414 to 3,659 s each on 16 vCPUs (AMD EPYC 9755, Intel Xeon)."]}